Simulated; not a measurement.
{"step": "CCHCHCCHC* → CCHCHC* + CHC*", "face": "Rh(111)", "about": "Part of a network of reactions for the thermal atomic layer deposition of Rh on itself. The slab was cut from the crystal at rev-vdW-DF2's lattice (a = 3.811 Å), and is 6.6 Å thick, with its lowest 50% of atoms held. In rev-vdW-DF2's tests of this slab with Cl, CO and an adatom, a finer k-mesh than the energies' moved an energy of adsorption by up to 0.01 eV (0.6%), a wider cell (where the site was the same) by 0.04 eV (2.1%), and more held layers by 0.06 eV (3.0%), where the percentages are of those energies' mean size. The clean slab has no moment in rev-vdW-DF2, but r²SCAN+rVV10 has a magnetic state that is 3 meV an atom lower, which isn't used.", "method": "Plane-wave PAW DFT in our DFT code. rev-vdW-DF2 made the structures and vibrations, from starts that learned potentials proposed, and r²SCAN+rVV10, optB88-vdW and RPBE are single points on those structures. optB88-vdW is close kin to rev-vdW-DF2, so their agreement shows little, and RPBE has no dispersion, so it binds large fragments too weakly. A star marks what is adsorbed. Each fragment is alone in its cell on a clean face, where a film that grows is crowded and rough. Energies are electronic, with no zero-point energy unless they say so. The slab is Rh64, with its lowest 32 atoms held, in a cell of 1.01 nm² by 22.5 Å, with a dipole correction. Its k-mesh is 2×2 shifted for structures and 3×3 shifted for energies, which are extrapolated from a Gaussian smearing of 0.2 eV. Each energy had a search for lower electronic states. rev-vdW-DF2's also tested for a magnet, and the other methods have spin only where it found one. Wavenumbers are with the slab held still, so by the reduced mass the stretch of a bond to one of its atoms is too low, by up to about half where that atom is much the lighter. Reactants and products are each at their lowest found, and apart, from runs that aren't among those timed here. Atoms count as bonded within 1.22 times the sum of their covalent radii plus 0.1 Å, and hollows of different stacking aren't told apart.", "search": "The learned potential PET-MAD began 18 scans and 40 guesses with the bonds half made, and refined the lowest, which it also tried at 24 other places. Another learned potential climbed from 32 copies of the lowest tops. DFT tried 3 of the lowest paths, and a lower one may exist. Moves between sites and conformers are taken to be faster than the step. One calculator jumped between all these structures, which is the likely cause of any warning on its trajectory's energy.", "known_errors": ["Against 15 barriers of small molecules on Ru, Rh, Ir and NiAl, derived from measurements (three are those of functionals that match molecular beams, one of them RPBE), the mean absolute error was 0.41 eV (46% of the mean size) in rev-vdW-DF2, 0.50 (55%) in r²SCAN+rVV10, 0.35 (39%) in optB88-vdW and 0.16 (18%) in RPBE. On average rev-vdW-DF2 put the 7 from the gas 0.56 eV (77%) too low, the 5 splittings on the surface 0.29 eV (31%) too low and the 3 recombinations 0.28 eV (22%) too high. In rev-vdW-DF2, 29 differences between them of over 0.2 eV (0.87 on average) were 58% off, and 86% had the right sign. So rev-vdW-DF2 missed our pass mark (0.2 eV and 25%, with differences under 50% off and 85% right in sign). RPBE met it. Trends between faces are barely tested. No measured case had a halogen, a precursor or a large ligand, or was on Mo or a silicide.", "A random 162 steps were searched again on PET-MAD alone, about three times as hard and from another seed. In rev-vdW-DF2 its top was over 0.1 eV lower (about 14% of a typical barrier) in 24, and that much higher in 11. Only 10 of the lower ones were converged saddles that lead to the products, and those were at most 0.5 eV lower.", "As a test of the program alone, VASP made r²SCAN+rVV10 single points on the same structures for 1099 steps of smaller fragments without spin. Its barriers differed from our DFT code's by a mean 0.004 eV (0.6% of their mean size), and by at most 0.03."], "outcome": "The top is a saddle that was converged on DFT's forces, with a negative curvature along its mode. DFT relaxations from its two sides gave the structures before and after it. Those could stop at 0.05 eV/Å, so either may be a shelf and no true minimum.", "top_above_the_reactants_eV": {"rev-vdW-DF2": 1.46, "r²SCAN+rVV10": 1.47, "optB88-vdW": 1.51, "RPBE": 1.5, "range": "0.05 eV, 3% of their mean size (0.05 eV without RPBE)"}, "reaction_energy_eV": {"rev-vdW-DF2": 0.28, "r²SCAN+rVV10": 0.19, "optB88-vdW": 0.33, "RPBE": 0.28, "range": "0.14 eV, 52% of their mean size (0.14 eV without RPBE)", "signs": "agree"}, "rates": {"about": "By transition-state theory, at kT/h over the highest in free energy of the top and the two sides, with no tunnelling, diffusion or count of equivalent paths. Where two fragments meet, a constant is per site, and is to be multiplied by both coverages. The adsorbate's atoms vibrate harmonically on a rigid slab, with imaginary modes and those under 50 cm⁻¹ raised to that, which understates the entropy of what is loosely bound.", "°C": [200, 300, 400], "forward": {"rev-vdW-DF2_zero_point_change_to_the_top_eV": -0.1, "rev-vdW-DF2_prefactor_over_the_top_at_300_°C_per_s": "2.6e+13", "log10_rate_constant_per_s": {"rev-vdW-DF2": [-1.2, 1.5, 3.3], "r²SCAN+rVV10": [-1.3, 1.4, 3.2], "optB88-vdW": [-1.8, 1.0, 2.9], "RPBE": [-1.6, 1.1, 3.0], "range": [0.6, 0.5, 0.4], "range_without_RPBE": [0.6, 0.5, 0.4]}}, "backward": {"rev-vdW-DF2_zero_point_change_to_the_top_eV": -0.02, "rev-vdW-DF2_prefactor_over_the_top_at_300_°C_per_s": "8.6e+12", "log10_rate_constant_per_s": {"rev-vdW-DF2": [0.5, 2.7, 4.2], "r²SCAN+rVV10": [-0.6, 1.8, 3.5], "optB88-vdW": [0.5, 2.7, 4.3], "RPBE": [0.1, 2.4, 4.0], "range": [1.1, 0.9, 0.8], "range_without_RPBE": [1.1, 0.9, 0.8]}}}, "in_rev-vdW-DF2": {"apart": {"CCHCHCCHC*": "C to 3 Rh (×3); C to 1 Rh (×3)", "CHC*": "C to 3 Rh (×2)", "CCHCHC*": "C to 3 Rh (×2); C to 1 Rh (×2)"}, "along_the_path": {"before": {"eV_against_the_top_on_the_structures_mesh": -1.44, "parting_C2–C4_Å": 1.44, "bonded": "C to 3 Rh (×3); C to 1 Rh (×3)"}, "top": {"eV_against_the_top_on_the_structures_mesh": 0.0, "parting_C2–C4_Å": 1.95, "bonded": "C to 3 Rh (×3); C to 2 Rh; C to 1 Rh (×2)"}, "after": {"eV_against_the_top_on_the_structures_mesh": -0.45, "parting_C2–C4_Å": 2.62, "bonded": "C to 3 Rh (×3); C to 2 Rh; C to 1 Rh (×2)"}}, "at_the_top": {"bonds_to_the_slab_Å": {"C1–Rh(s)": [1.9, 2.08, 2.11], "C2–Rh(s)": [2.19, 2.34], "C4–Rh(s)": [1.98, 2.03, 2.08], "C5–Rh(s)": [2.28], "C7–Rh(s)": [2.29], "C9–Rh(s)": [1.96, 2.01, 2.01]}, "own_bonds_Å": {"C1–C2": 1.36, "C2–H3": 1.09, "C4–C5": 1.44, "C5–H6": 1.09, "C5–C7": 1.46, "C7–H8": 1.09, "C7–C9": 1.43}, "bader_charge_e": -0.94, "bader_charges_e": {"C1": -0.33, "C2": -0.14, "H3": 0.13, "C4": -0.31, "C5": -0.05, "H6": 0.07, "C7": -0.05, "H8": 0.07, "C9": -0.34}, "work_function_eV": {"clean": 5.43, "with_it": 4.63}, "d_band_centre_of_the_bonded_atoms_when_clean_eV": -1.77, "largest_move_of_a_slab_atom_Å": 0.18, "wavenumbers_cm-1": "369i 206 228 237 287 310 360 378 442 452 479 515 568 680 735 745 822 947 981 1103 1150 1246 1325 1360 3055 3070 3113", "structure_Å": "C1 0.00 0.00 1.32; C2 0.06 -1.24 1.88; H3 0.25 -1.60 2.89; C4 -1.23 -2.59 1.32; C5 -1.83 -3.56 2.19; H6 -2.54 -3.30 2.98; C7 -1.14 -4.84 2.18; H8 -1.34 -5.60 2.94; C9 -0.03 -4.90 1.27; Rh(s) 1.37 -1.02 0.13; Rh(s) -0.04 1.44 0.08; Rh(s) -1.47 -0.95 0.14; Rh(s) -2.76 -3.32 0.12; Rh(s) 0.07 -3.32 0.02; Rh(s) -1.44 -5.68 0.06; Rh(s) 1.36 -5.68 0.14"}}, "run_times": ["a search for a fragment's poses with the learned potential PET-MAD (73 atoms): 544 s on 16 vCPUs (AMD EPYC).", "a search for a step's saddles with the learned potential PET-MAD (73 atoms): 912 s on 16 vCPUs (AMD EPYC).", "rev-vdW-DF2 search for a saddle and its ends in our DFT code, with the learned potential PET-MAD choosing the steps, 2 runs (73 atoms): 619 to 662 s each on 16 vCPUs (AMD EPYC).", "rev-vdW-DF2 relaxation of a slab in our DFT code (64 atoms): 27 s on 16 vCPUs (AMD EPYC).", "rev-vdW-DF2 single point on a slab in our DFT code, with a search for lower electronic states, 3 runs (64 to 73 atoms): 21 to 392 s each on 16 vCPUs (AMD EPYC).", "r²SCAN+rVV10 single point on a slab in our DFT code, with a search for lower electronic states, 2 runs (64 to 73 atoms): 103 to 158 s each on 16 vCPUs (AMD EPYC).", "optB88-vdW single point on a slab in our DFT code, with a search for lower electronic states, 2 runs (64 to 73 atoms): 43 to 76 s each on 16 vCPUs (AMD EPYC).", "RPBE single point on a slab in our DFT code, with a search for lower electronic states, 2 runs (64 to 73 atoms): 26 to 44 s each on 16 vCPUs (AMD EPYC).", "searches for saddles and their ends with a learned potential, and not DFT (73 atoms): 10 s on one shared H100.", "rev-vdW-DF2 force constants of an adsorbate by finite differences in our DFT code, 2 runs (73 atoms): 414 to 563 s each on 16 vCPUs (AMD EPYC)."]}